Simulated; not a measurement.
{"formula": "K4Ge(P2S6)2", "space_group": "C2/c", "property": "relaxed structure and ground state", "method": {"name": "PBEsol", "program": "VASP 6.6.1", "in_general": "The crystal is relaxed with density functional theory in VASP, a plane-wave PAW code, using PBEsol, a GGA functional, with spin. DFT starts from a learned potential's guess (PET-MAD or PET-OMat) where that lies near the starting structure, and from the starting structure too where the guess goes far. A few collinear magnetic orders are tried wherever a moment survives, and the relaxation keeps the starting symmetry unless such an order lowers it. All this is at 0 K, for perfectly ordered crystals, without zero-point energy, spin–orbit coupling, a Hubbard U or long-range dispersion forces. VASP gives the energies, forces and stresses, and our own optimiser moves the atoms and the cell, with the stress corrected for the finite cutoff."}, "values": {"volume_Å3_per_atom": 25.63, "density_g_per_cm3": 2.28, "formation_energy_eV_per_atom": -0.677, "band_gap_eV": 2.05, "least_direct_gap_eV": 2.11, "magnetic_order": "none"}, "structure": {"cell": {"a": 12.026, "b": 7.847, "c": 23.159, "beta": 99.87}, "sites": [["K", "8f", 0.0965, 0.0878, 0.1829], ["K", "8f", 0.1872, 0.4788, 0.5447], ["Ge", "4e", 0, 0.5427, 0.25], ["P", "8f", 0.0968, 0.2876, 0.8746], ["P", "8f", 0.1485, 0.4359, 0.3837], ["S", "8f", 0.0397, 0.3034, 0.4207], ["S", "8f", 0.0674, 0.3225, 0.6785], ["S", "8f", 0.0781, 0.2076, 0.9529], ["S", "8f", 0.1438, 0.3757, 0.2917], ["S", "8f", 0.1932, 0.156, 0.8285], ["S", "8f", 0.1906, 0.075, 0.5782]], "relaxed_in": "PBEsol", "starting_structure": "a measured one from the Crystallography Open Database", "before_relaxation": {"space_group": "C2/c", "cell": {"a": 12.169, "b": 7.838, "c": 23.185, "beta": 100.19}, "sites": [["K", "8f", 0.0974, 0.0821, 0.1841], ["K", "8f", 0.1862, 0.4786, 0.5458], ["Ge", "4e", 0, 0.5367, 0.25], ["P", "8f", 0.0955, 0.2906, 0.874], ["P", "8f", 0.1473, 0.4357, 0.3834], ["S", "8f", 0.0406, 0.3019, 0.4192], ["S", "8f", 0.0655, 0.3275, 0.6797], ["S", "8f", 0.0764, 0.2097, 0.9511], ["S", "8f", 0.1413, 0.3722, 0.2922], ["S", "8f", 0.1899, 0.159, 0.8285], ["S", "8f", 0.1951, 0.0711, 0.5783]]}}, "measured": ["Measured at an unlisted temperature: a = 12.169 Å, b = 7.838 Å, c = 23.185 Å and β = 100.19° (Morris et al., Journal of the American Chemical Society, 2012; COD 4119038). The relaxed volume is 1.1% smaller. In the measured cell, the relaxed fractional coordinates put every atom within 0.07 Å of its measured place."], "notes_on_the_results": {"notes": ["Relaxed K₄Ge(P₂S₆)₂: space group C2/c, 42 atoms in the primitive cell, 25.63 Å³ per atom, 2.28 g/cm³", "Neighbours: K1 has 9 S at 3.12 to 3.94 Å [1 more S at 4.17 Å]. K2 has 10 S at 3.26 to 3.93 Å. Ge has 4 S (2 at 2.23 and 2 at 2.25 Å) [GeS₄ tetrahedron, angles 104 to 123°]. P1 and P2 have 3 S at 1.97 to 2.17 Å and 1 P at 2.26 Å. S1 has 1 P at 1.98 Å and 4 K (3 at 3.16 to 3.43 and 1 at 3.93 Å). S2 has 1 P at 2.16 Å, 1 Ge at 2.23 Å (P–S–Ge 94°) and 2 K at 3.24 and 3.84 Å. S3 has 1 P at 1.97 Å and 3 K (1 at 3.34, 1 at 3.37 and 1 at 3.84 Å). S4 has 1 P at 2.17 Å, 1 Ge at 2.25 Å (P–S–Ge 101°) and 3 K (1 at 3.36, 1 at 3.50 and 1 at 3.79 Å). S5 has 1 P at 1.99 Å and 4 K (2 at 3.28 to 3.34 and 2 at 3.88 to 3.94 Å). S6 has 1 P at 1.99 Å and 3 K (1 at 3.12, 1 at 3.26 and 1 at 3.45 Å). The shortest K–P distance is 3.69 Å.", "Formation energy: −0.677 eV per atom, from bcc K (space group Im-3m), Ge (space group Fd-3m), black P (space group Cmce; measured enthalpies usually start from red P or else from white P, which lies higher) and orthorhombic S₈ (space group Fddd).", "Magnetism: no moments survive from a start with parallel spins.", "Band gap (PBEsol): 2.05 eV, indirect, from a point near k = (0.44, 0.03, −0.56) to a point near k = (0, 0.19, 0). At their nearest, the two edges' k-points lie 0.29 Å⁻¹ apart. The least direct gap is 2.11 eV, at Γ. Here k is in the reciprocal axes of the conventional cell."]}, "run_times": {"this_calculation": ["The learned potential PET-MAD, first guess at the structure, which DFT may not use (42 atoms): 14 s on 4 vCPUs (AMD EPYC).", "VASP, PBEsol single point, 2 runs (42 atoms): 3.0 min (9 k-points, spin-polarised, light settings) and 4.6 min (24 k-points) on 32 vCPUs (AMD EPYC).", "The learned potential PET-OMat, finite-difference Hessian to precondition DFT's relaxation (42 atoms): 12 s on 4 vCPUs (AMD EPYC).", "VASP, PBEsol relaxation (42 atoms, 9 k-points, 4 steps): 6.2 min on 32 vCPUs (AMD EPYC).", "VASP, PBEsol single point with band energies (42 atoms, 12 k-points, bands at 84 k-points): 21 min on 32 vCPUs (AMD EPYC).", "Together these used 19 vCPU-hours."]}}